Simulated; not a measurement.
{"formula": "FeCoP", "space_group": "P4/nmm", "property": "orbital make-up of the electronic states", "method": {"name": "r²SCAN, with Löwdin's projections of the states", "program": "our DFT code", "known_error": "In our tests on 61 crystals, our DFT code and VASP agreed within 0.05 eV on a centre and 1 point on a share nine times in ten, but another choice of orbitals often changes a share by 10 to 60% of itself, and typically moves a centre by 0.1 eV, or by 0.3 for an early metal's d and 0.7 for a metal's p."}, "notes": ["Our DFT code projects the states on free atoms' orbitals, made orthogonal by Löwdin's method, and our own script averages over energy, so counts and shares are approximate.", "A shell's centre is the mean energy of the middle 80% of its filled states, over all its element's atoms, and its marks are the means around their 10% and 90% points. Its count includes its share of the bonds, so a formally empty shell has one too.", "Energies are from the Fermi level, and states are counted down to −12 eV, or −17 for P 3p. A shell may have gaps between its marks, so its centre is a mean and needn't be a level. Weight in a distant band can pull a mark far out, and the centre too.", "Densities of states are of both spins, and are converged to about 5%, except beside narrow peaks and in dips. Those at the Fermi level are averaged over about 0.1 eV, so beside a steep edge they take in its tail.", "The rest of the states lies in shells that aren't named, such as most elements' outer s, or in no orbital, as between the atoms. Most metals' empty p shells aren't projected on, so their neighbours' counts and shares take in part of that weight.", "The remaining notes are on the crystal's structure and ground state.", "r²SCAN puts the magnetic metals Cr, Fe and Co too low in energy beside many of their compounds, so one that has been made can seem unstable, most of all where that element is among its competing phases.", "r²SCAN can give a metal moments that are too large, or that the real one lacks, and can choose the wrong order."], "caution": "The crystal's structure or ground state is in some doubt; see the notes after the results.", "structure": {"origin_choice": 2, "cell": {"a": 3.475, "c": 5.567}, "sites": [["Fe", "2c", 0.25, 0.25, 0.3596], ["Co", "2a", 0.75, 0.25, 0], ["P", "2c", 0.25, 0.25, 0.7558]], "relaxed_in": "r²SCAN", "starting_structure": "a calculated one from the Alexandria database"}, "values": {"filled_shells": {"Fe 3d": {"electrons_per_atom": 6.7, "centre_eV": -2.93, "lower_mark_eV": -5.3, "upper_mark_eV": -0.8}, "Co 3d": {"electrons_per_atom": 8.0, "centre_eV": -2.44, "lower_mark_eV": -5.3, "upper_mark_eV": -0.8}, "P 3p": {"electrons_per_atom": 3.8, "centre_eV": -5.76, "lower_mark_eV": -7.7, "upper_mark_eV": -2.7}}, "states_at_the_fermi_level_per_eV_per_atom": 0.37, "mean_states_per_eV_per_atom_in_ranges_from_the_fermi_level": {"−1.5 to 0 eV": 0.92, "−0.3 to 0 eV": 0.46, "0 to 0.3 eV": 0.29, "0 to 1.5 eV": 0.77}, "shares_at_the_fermi_level_percent": {"Fe 3d": 52, "Co 3d": 32, "P 3p": 8, "the rest": 8}, "states_at_the_fermi_level_per_eV_per_atom_of_its_element": {"Fe 3d": 0.59, "Co 3d": 0.36, "P 3p": 0.093}}, "ground_state": {"method": "r²SCAN", "program": "our DFT code", "energy_above_hull_meV_per_atom": 48, "magnetic_order": "antiferromagnetic"}, "notes_on_the_results": {"notes": ["Within 1.5 eV of the Fermi level the density of states, per eV and atom and averaged over about 0.1 eV, is highest (1.70) at +1.05 eV. It stays above half of that from +0.83 to +1.28 eV. Within 1.5 eV of the Fermi level it is lowest (0.26) at +0.20 eV.", "The remaining notes are on the crystal's structure and ground state.", "The crystal lies 48 meV per atom above another structure of this formula, one from the Materials Project in space group Pnma."]}, "run_times": {"this_property": ["Our DFT code, r²SCAN single point with density of states (12 atoms, 400 k-points, 2,166-point k-mesh for the density of states, spin-polarised): 42 s on 16 vCPUs (Intel Xeon)."]}}